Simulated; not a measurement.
{"formula": "TaFeSb", "space_group": "F-43m", "property": "infrared spectrum", "method": {"name": "r²SCAN, from the harmonic vibrations at Γ and the Born charges", "program": "dft", "known_error": "In our tests of r²SCAN on 200 measured infrared and Raman lines of 41 crystals, half of the frequencies were within 1.6% and nine in ten within 7%, soft ones worst, but no intensity was compared with a measurement."}, "notes": ["By symmetry, the optical modes are 2T2, seen in both Raman and infrared spectra.", "Only a few kinds of bond are examined in naming a mode's motion, so it may also stretch others.", "The lines are at their harmonic, transverse frequencies. Stability away from Γ wasn't calculated. Intensities are areas, averaged over directions and for a mole of the formula as it's written. A relative one has the largest as 100. Only the main shares of the kinetic energy are given.", "The values leave out spin–orbit coupling."], "caution": "The crystal's structure or ground state is in some doubt; see the notes after the results.", "structure": {"cell": {"a": 5.914}, "sites": [["Ta", "4a", 0, 0, 0], ["Fe", "4c", 0.25, 0.25, 0.25], ["Sb", "4b", 0.5, 0.5, 0.5]], "relaxed_in": "r²SCAN", "starting_structure": "a calculated one from the Alexandria database"}, "values": {"infrared_active_lines": 2, "strongest_line_cm-1": 276, "its_intensity_km_per_mol": 3101, "total_intensity_km_per_mol": 3256, "highest_polar_longitudinal_frequency_cm-1": 360, "lines": [{"frequency_cm-1": 182, "symmetry": "T2", "relative_intensity": 5, "raman_active": true, "kinetic_energy": "Sb 51%, Ta 46%"}, {"frequency_cm-1": 276, "symmetry": "T2", "relative_intensity": 100, "raman_active": true, "kinetic_energy": "Fe 81%, Sb 15%", "motion": "stretches Fe–Sb"}]}, "ground_state": {"method": "r²SCAN", "program": "dft", "energy_above_hull_meV_per_atom": 0, "magnetic_order": "none"}, "notes_on_the_results": {"notes": ["The Born charges, as means over directions and each element's atoms, are 4.59 for Ta, −7.24 for Fe and 2.65 for Sb. A flat surface's strongest phonon polariton, at which the permittivity is −1, lies at 356 cm⁻¹.", "The remaining notes are on the crystal's structure and ground state.", "Without spin–orbit coupling, a narrow gap in r²SCAN of a compound of Sb, Te, Hg or Tl can be too wide as well as too narrow."]}, "run_times": {"this_property": ["r²SCAN DFPT Γ-point phonons, permittivity and Born charges with their ground state (3 atoms, 7×7×7 k-mesh, further k-points of its own for the field's response): 12 s on 4 vCPUs (AMD EPYC)."]}}